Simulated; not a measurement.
{"formula": "NbSbF10", "space_group": "P-1", "property": "vacancy", "of": {"defect": "F vacancy", "site": ["F", "2i", 0.4837, 0.7017, 0.5154], "charge": 0}, "method": {"name": "r²SCAN+rVV10 supercell, relaxed in a fixed cell", "program": "dft", "known_error": "In 25 pure metals the vacancy's energy was 0.3 eV from the measured one on average and up to 1.1 eV off, and five vacancies other than O's in compounds with a gap were 0.2 to 1.1 eV too low; no alloy or metallic compound was checked, and of magnetic compounds only two oxides, whose O vacancies were 0.3 and 0.9 eV too high."}, "notes": ["It is in a supercell of 96 atoms that repeats every 11.4 Å.", "In the compound the chemical potential of F is at most its element's, and wherever it is lower, the vacancy costs less by as much.", "Only the neutral defect was calculated, though in a crystal with a gap a charged one may cost less.", "An element's sites are numbered in the order in which the structure lists them.", "The values leave out spin–orbit coupling.", "The remaining notes are on the crystal's structure and ground state.", "The gap of a halide in r²SCAN+rVV10 is typically 25 to 35% too narrow, by our tests."], "caution": "The crystal's structure or ground state is in some doubt; see the notes after the results.", "values": {"formation_energy_with_its_atom_put_in_its_element_eV": 3.94, "the_same_with_no_atom_moved_eV": 4.21, "element_as": "F₂ molecules", "change_of_net_moment_muB": 1.0}, "structure": {"cell": {"a": 5.526, "b": 7.082, "c": 9.167, "alpha": 87.46, "beta": 74.67, "gamma": 79.64}, "sites": [["Nb", "2i", 0.1698, 0.3587, 0.2123], ["Sb", "2i", 0.4712, 0.2316, 0.6876], ["F", "2i", -0.0309, 0.8172, 0.8606], ["F", "2i", 0.0438, 0.3345, 0.4171], ["F", "2i", 0.2099, 0.4644, 0.7411], ["F", "2i", 0.2018, 0.5356, 0.0567], ["F", "2i", 0.2139, 0.0955, 0.6862], ["F", "2i", 0.258, 0.975, 0.3566], ["F", "2i", 0.2931, 0.5946, 0.3039], ["F", "2i", 0.4352, 0.197, 0.8955], ["F", "2i", 0.4837, 0.7017, 0.5154], ["F", "2i", 0.501, 0.2432, 0.1794]], "relaxed_in": "r²SCAN+rVV10", "starting_structure": "a measured one from the Crystallography Open Database"}, "ground_state": {"method": "r²SCAN+rVV10", "program": "dft", "energy_above_hull_meV_per_atom": 0, "magnetic_order": "none"}, "notes_on_the_results": {"notes": ["Of the sites that DFT relaxed, the cheapest is F9.", "Relaxing moves the nearest atom, Sb, by 0.03 Å inwards.", "The crystal's gap in r²SCAN+rVV10 is 5.46 eV, and the vacancy leaves 1.0 electrons in it, about 2.4 eV above the valence band, and 1.0 empty states in it, about 3.9 eV above the valence band.", "A learned potential (PET-OMat) gave DFT its first guesses, and found no other low minimum by pushing the atoms around this vacancy. Also relaxed: F5, 0.05 eV higher (its largest move is F's 0.15 Å and its highest filled level lies about 2.5 eV above the valence band); F8, 0.09 eV higher (its largest move is F's 0.17 Å and its highest filled level lies about 2.5 eV above the valence band); F6 from the undistorted crystal, 0.12 eV higher (its largest move is F's 0.21 Å and its highest filled level lies about 2.6 eV above the valence band); F7 from a pushed guess, 0.43 eV higher; F3 from the undistorted crystal, 0.46 eV higher; F3 from its first guess, 0.66 eV higher; F7 from its first guess, 0.66 eV higher; F4, 0.68 eV higher; F2 from the undistorted crystal, 0.90 eV higher; F10, 1.48 eV higher. F1 doesn't count, since on relaxing a neighbour moves into the vacancy.", "The remaining notes are on the crystal's structure and ground state.", "The crystal's relaxation moved far from the starting structure.", "Its volume ends 10% smaller than in the measured structure from which it began. The calculation leaves out thermal and zero-point expansion."]}, "run_times": {"this_property": ["The learned potential PET-OMat, relaxations of a supercell with a vacancy (95 atoms, 10 defect positions): 10 min on 16 vCPUs (AMD EPYC).", "r²SCAN+rVV10 relaxation in a fixed cell, 43 runs (8 k-points): from 39 s (96 atoms, 5 steps) to 5.2 min (95 atoms, 28 steps) on 16 vCPUs, summing to 93 min.", "r²SCAN+rVV10 single point, 58 runs: from 7 s (24 atoms, 32 k-points) to 2.1 min (95 atoms, 12 k-points, spin-polarised) on 16 vCPUs, summing to 56 min.", "Together these used 43 vCPU-hours.", "Its runs, timed or not, include those on the perfect crystal, but not any shared ones behind its element's energy."]}}